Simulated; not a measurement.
{"formula": "ZnIrTaO6", "space_group": "P4_2nm", "property": "refractive index and optical absorption", "method": {"name": "r²SCAN by independent particles, moved to HSE06's gap, without excitons, local fields, phonons or spin–orbit coupling", "program": "dft", "known_error": "We have no test on magnets, and in our tests on 54 other crystals with direct gaps over 1.2 eV, it missed the refractive index measured below the gap by 3% on average."}, "notes": ["Spin–orbit coupling, which is left out, may change the gap and this spectrum.", "The onsets share the error of HSE06's gap. In our one test on a magnet of a 4d or 5d metal HSE06's gap was about 2 eV wider than the measured one, and in 44 magnetic insulators of 3d metals it missed by 0.7 eV on average.", "The remaining notes are on the crystal's structure and ground state.", "The magnetic orders were compared without spin–orbit coupling, which is strong on Ir, and can change which is lowest.", "r²SCAN can choose the wrong magnetic order, or give one to a crystal that really has none."], "caution": "Some of these results are doubtful; see the notes after them.", "structure": {"cell": {"a": 4.644, "c": 9.282}, "sites": [["Zn", "2a", 0, 0, 0], ["Ir", "2a", 0, 0, 0.3325], ["Ta", "2a", 0, 0, 0.6649], ["O", "4c", 0.1905, 0.1905, 0.4996], ["O", "4c", 0.1996, 0.1996, 0.1742], ["O", "4c", 0.2091, 0.2091, 0.823]], "relaxed_in": "r²SCAN", "starting_structure": "a calculated one from the Alexandria database"}, "values": {"refractive_index_at_long_wavelengths": 2.76, "electronic_permittivity": 7.6, "refractive_index_at_589_nm": 3.45, "refractive_index_at_589_nm_by_polarisation": {"across c": 3.62, "along c": 3.07}, "birefringence_at_long_wavelengths": 0.071, "birefringence_at_589_nm": 0.549, "abbe_number": null, "onset_of_direct_absorption_at_1_per_μm_eV": 1.57, "onset_above_band_gap_eV": 0.06, "onset_of_direct_absorption_at_10_per_μm_eV": 1.62, "direct_absorption_at_589_nm_per_μm": 16, "efficiency_of_an_ideal_solar_cell_0.5_μm_thick_by_direct_absorption_percent": 29.3}, "ground_state": {"method": "r²SCAN", "program": "dft", "energy_above_hull_meV_per_atom": 70, "magnetic_order": "antiferromagnetic"}, "notes_on_the_results": {"notes": ["Every transition is moved up by 1.16 eV, which makes the least direct gap 1.57 eV, as in HSE06. The band gap in HSE06 is 1.51 eV, and without phonons nothing is absorbed between the two.", "The transition across r²SCAN's least direct gap is weak: its Kane energy 2|p|²/m is 0.02 eV, as a mean over polarisations (0.02 across c and 0.03 along c). That is summed over the 2 transitions within about 0.03 eV of the lowest. No transition at that point up to 3.0 eV higher has a mean Kane energy of 1 eV. But absorption is strong just above that gap, so the transition across the least direct gap doesn't describe the edge.", "Up to 9 eV, the mean ε₂, smoothed by 0.1 eV, has peaks of 8.6 at 2.4 eV, 7.1 at 3.7 eV and 6.4 at 6.9 eV.", "Light of 589 nm lies above the direct gap, so the index there is the real part of a complex one, which we haven't tested and which can change fast with the wavelength. The mean index doesn't rise from 656 nm to 486, where it is 3.23 and 1.81, so it has no Abbe number.", "Sunlight (AM1.5G) offers 28.6 mA/cm² above the band gap of 1.51 eV, of which a film 500 nm thick on a mirror, with no reflection at its front, absorbs 26.3 by direct transitions. With only the radiative loss of a perfect absorber with that gap, a film's efficiency would be 29.3%. That is as uncertain as the absorption near the edge.", "The shift exceeds the gap that it corrects, so the strength of the absorption near the edge is uncertain. Where that absorption is strong, the index is uncertain too, even at long wavelengths. In a magnet one shift for all transitions is crude, and those within an ion's own shell, which colour many such crystals, are missing. If p, d or f levels of Ir form a band edge, spin–orbit coupling mixes them, which can brighten a weak or forbidden transition, though not one that parity forbids.", "HSE06 can hold up moments and open a false gap in a compound of a 4d or 5d metal that is really a metal, as many ruthenates and molybdates are.", "The remaining notes are on the crystal's structure and ground state.", "The ground state's band edges weren't searched for again with spin–orbit coupling, so its gap with that may be too wide.", "Without a U, the gap in r²SCAN of a compound with moments on an open d shell can be several times too narrow.", "By the formula's charges, its Ir has four 5d electrons, and in an octahedron spin–orbit coupling usually leaves such an ion with no moment (J = 0). So the real crystal may well have no moments on Ir, and no order of them. In our tests K₂OsBr₆ and Ba₂YIrO₆ kept their moments even with the coupling, though both are really non-magnetic (Warzanowski et al., doi:10.1103/PhysRevB.108.125120, 2023; and Hammerath et al., arXiv:1707.06027, 2017)."]}, "run_times": {"this_property": ["HSE06 single point with band energies, 2 runs (36 atoms, 32 k-points, spin-polarised): 55 s (bands at 1 k-point) and 80 s (bands at 3 k-points) on 32 vCPUs (AMD EPYC).", "r²SCAN single point with independent-particle optics (36 atoms, 243 k-points, 289 bands, k·p interpolation between the k-points, spin-polarised): 3.0 min on 16 vCPUs (AMD EPYC).", "r²SCAN single point with independent-particle optics (36 atoms, 243 k-points, 1 k-point for the optics, 81 empty bands, spin-polarised): 80 s on 16 vCPUs (AMD EPYC).", "Together these used 2.4 vCPU-hours."]}}